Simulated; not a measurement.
{"formula": "La2PtSi", "space_group": "P2_1/m", "property": "optical response and colour of a metal", "method": {"name": "r²SCAN", "program": "dft", "known_error": "In our tests on 21 metals, its reflectance near 633 nm missed the measured one by 4 percentage points in the median, but by 19 to 28 in copper, TiN and AuAl₂, and in an earlier test by 38 in VN."}, "notes": ["The spectrum is that of independent particles, without local fields or spin–orbit coupling. The free electrons' damping isn't calculated, but taken as 0.1 eV. The transitions between bands are smeared by 0.1 eV, and their lifetimes, which would smooth peaks and dips, are left out.", "A reflectance is a flat surface's at normal incidence, and the colour is that of its mirror reflection in daylight. They and ε are means over polarisations. The film is free-standing and has that mean ε, and the sunlight is AM1.5G. The sphere is far smaller than the wavelength, and a value for a range is a mean over photon energy.", "r²SCAN misplaces the f levels of La, so the transitions from or to them are unreliable.", "The lowest plasmon is taken as the first energy at which ε₁ rises through zero with an ε₂ under 2, or under 5 if that zero is sharp. The strongest peak of energy loss can lie far higher. Over 8 eV ε₁ often grazes zero, so the plasmon can be many eV wide, and another zero could have counted. Its energy hasn't been tested against measurement."], "values": {"unscreened_plasma_energy_of_free_electrons_eV": 2.44, "least_unscreened_plasma_energy_over_polarisations_eV": 2.18, "polarisation_of_plasmon_and_onset": "in the direction in which the crystal conducts best", "lowest_plasmon_eV": 12.82, "interband_onset_eV": null, "reflectance_percent": {"450 nm": 42, "550 nm": 46, "633 nm": 49, "650 nm": 50}, "permittivity_at_633_nm": {"ε1": 0.08, "ε2": 16}, "interband_ε2": {"0.5 eV": 48, "0.75 eV": 38, "1 eV": 29, "1.25 eV": 21, "1.5 eV": 20, "2 eV": 15, "3 eV": 9.7, "5 eV": 9.6}, "colour_CIELAB": {"L*": 74, "a*": 0, "b*": 4, "C*": 4}, "sunlight_absorbed_by_an_opaque_piece_percent": 49, "daylight_through_a_10_nm_film_percent": 31, "width_of_hyperbolic_range_eV": 0.0, "absorption_of_a_small_sphere_in_water_um2_per_um3": {"400 to 700 nm": 18, "700 to 1350 nm": 6.5}, "mean_interband_ε2_from_800_to_2500_nm": 30}, "structure": {"cell": {"a": 5.953, "b": 4.372, "c": 8.478, "beta": 109.08}, "sites": [["La", "2e", 0.1966, 0.25, 0.4164], ["La", "2e", 0.7163, 0.25, 0.9387], ["Pt", "2e", 0.1549, 0.25, 0.7848], ["Si", "2e", 0.6422, 0.25, 0.2895]], "relaxed_in": "r²SCAN", "starting_structure": "a calculated one from the Alexandria database"}, "ground_state": {"method": "r²SCAN", "program": "dft", "energy_above_hull_meV_per_atom": 43, "magnetic_order": "none"}, "notes_on_the_results": {"notes": ["The free electrons' plasma energy is 2.44 eV (2.6 at 49° from c, 2.5 along b and 2.2 at 30° from a). The plasmon is given for light polarised in the direction in which the crystal conducts best. That polarisation's ε₁ first rises through zero at 1.21 eV, but with an ε₂ of 14 that is too damped to count as a plasmon. The lowest zero that is sharp, or has little loss, is the plasmon at 12.82 eV.", "Up to 8 eV, the mean ε₂ of the transitions between bands has a local peak of 11 at 3.9 eV. For light polarised in the direction in which the crystal conducts best, the ε₂ of the transitions between bands is already over 1 at 0.3 eV, the lowest energy that is looked at, so no onset is given. A clear window, in which it stays under 1 just above the plasmon, is looked for only where the plasmon lies under 5 eV.", "At 633 nm, by axis, ε is −2.7 + 19i at 12° from a, −0.29 + 16i along b and 3.3 + 12i at 31° from c. Depending on the polarisation, the reflectance runs from 42 to 56%, a contrast of 14 points.", "The absorption of a small sphere of it in water has no strong, clear peak between 0.5 and 5 eV, but rises to 52 μm² per μm³ by 5 eV. The sphere's plasmon needs ε₁ near −3.5 and a small ε₂.", "From 1.78 eV to 3.16 eV, ε₁ is negative for one polarisation and positive for another, and that is the widest of several such stretches. But to count as hyperbolic it has to be larger in size than ε₂ in both, and no such range is 0.05 eV wide. Within that stretch it comes nearest at 2.04 eV, where ε is −3.0 + 17i at 15° from a and 4.0 + 12i at 34° from c.", "The remaining notes are on the crystal's structure and ground state.", "Another structure of this formula, one from Alexandria in space group Amm2, lies 18 meV per atom below the crystal."]}, "run_times": {"this_property": ["r²SCAN single point with independent-particle optics (8 atoms, 288 k-points, 144-point k-mesh for the optics, 161 bands, k·p interpolation between the k-points): 2.1 min on 4 vCPUs (Intel Xeon)."]}}